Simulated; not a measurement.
{"formula": "CmZnPO", "space_group": "R-3m", "property": "magnetic ground state among collinear orders", "method": {"name": "r²SCAN", "program": "dft", "known_error": "On compounds of Ce, Yb and the actinides in our tests, it told rightly whether a magnet has a net moment or is an antiferromagnet in 29 of 41, and gave moments to 30 of 43 that have no magnetic order."}, "notes": ["The moments are spins alone, and a site's is that within a sphere whose radius is about 0.4 of its atom's shortest bond.", "The values with spin–orbit coupling rest on a further run, with no atom moved and the spins started along c. All the others leave it out.", "Nearly all the compounds of Cm from which the hull is built are copies of like elements' compounds, so a missing competing phase is likelier than usual.", "The fillings of the 5f orbitals in these states weren't compared, so some of the difference between them may not be a coupling of the spins.", "The gap in r²SCAN is typically 20 to 30% too narrow, by our tests."], "caution": "Some of these results are doubtful; see the notes after them.", "structure": {"cell": {"a": 3.945, "c": 30.802}, "sites": [["Cm", "6c", 0, 0, 0.1186], ["Zn", "6c", 0, 0, 0.3038], ["P", "6c", 0, 0, 0.3862], ["O", "6c", 0, 0, 0.1946]], "relaxed_in": "r²SCAN", "starting_structure": "a calculated one, made by putting other elements into a structure from the Materials Project or the Crystallography Open Database, with its cell estimated from like compounds, by learned potentials and a fit to DFT's volumes"}, "values": {"magnetic_order": "antiferromagnetic", "kind_of_order_is_decided_in_this_method": true, "net_moment_μB_per_formula_unit": 0.0, "site_moments_μB": {"Cm": [6.35, -6.35]}, "with_spin_orbit": {"sizes_of_spin_moments_μB": {"Cm": 6.17}}, "without_it_on_the_same_k_points": {"sizes_of_spin_moments_μB": {"Cm": 6.35}}, "list_of_orders": [{"order": "the ground state's order (spins opposed in 2/3 of the Cm–Cm pairs at 3.74 Å and none at 7.30 Å)", "energy_meV_per_magnetic_atom": -27}, {"order": "spins opposed in 2/3 of the Cm–Cm pairs at 3.74 Å and all at 7.30 Å", "energy_meV_per_magnetic_atom": -26}, {"order": "spins opposed in 1/3 of the Cm–Cm pairs at 3.74 Å and none at 7.30 Å", "energy_meV_per_magnetic_atom": -22}, {"order": "spins opposed in 1/3 of the Cm–Cm pairs at 3.74 Å and all at 7.30 Å", "energy_meV_per_magnetic_atom": -22}, {"order": "spins opposed in all of the Cm–Cm pairs at 3.74 Å and all at 7.30 Å", "energy_meV_per_magnetic_atom": -18.3}, {"order": "parallel spins", "energy_meV_per_magnetic_atom": 0}]}, "ground_state": {"method": "r²SCAN", "program": "dft", "energy_above_hull_meV_per_atom": 0}, "notes_on_the_results": {"notes": ["By their coarse meshes of k-points, the list's energies can be several meV off.", "Spins are opposed in 2/3 of the Cm–Cm pairs at 3.74 Å and in 2/3 at 3.95 Å. The spins form alternating (110) layers, 2.0 Å apart.", "This is the lowest state found from eight collinear starts. The list's distances and energies, per Cm, are from rougher runs with fewer k-points, on the structure relaxed from parallel spins. With the full k-points, and relaxed only where that promised a gain, this state lies 27 meV per Cm below parallel spins. Relaxing this order promised next to no gain, so its structure is the one to which the parallel start relaxed. The list leaves out further states, from −15.0 up."]}}